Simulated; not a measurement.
{"formula": "Mg2Rh5SnB2", "space_group": "P4/mbm", "property": "optical response and colour of a metal", "method": {"name": "r²SCAN", "program": "dft", "known_error": "In our tests on 21 metals, its reflectance near 633 nm missed the measured one by 4 percentage points in the median, but by 19 to 28 in copper, TiN and AuAl₂, and in an earlier test by 38 in VN."}, "notes": ["The spectrum is that of independent particles, without local fields or spin–orbit coupling. The free electrons' damping isn't calculated, but taken as 0.1 eV. The transitions between bands are smeared by 0.1 eV, and their lifetimes, which would smooth peaks and dips, are left out.", "A reflectance is a flat surface's at normal incidence, and the colour is that of its mirror reflection in daylight. They and ε are means over polarisations. The film is free-standing and has that mean ε, and the sunlight is AM1.5G. The sphere is far smaller than the wavelength, and a value for a range is a mean over photon energy.", "The lowest plasmon is taken as the first energy at which ε₁ rises through zero with an ε₂ under 2, or under 5 if that zero is sharp. The strongest peak of energy loss can lie far higher. Over 8 eV ε₁ often grazes zero, so the plasmon can be many eV wide, and another zero could have counted. Its energy hasn't been tested against measurement."], "values": {"unscreened_plasma_energy_of_free_electrons_eV": 2.76, "least_unscreened_plasma_energy_over_polarisations_eV": 2.47, "polarisation_of_plasmon_and_onset": "along c", "lowest_plasmon_eV": 16.91, "interband_onset_eV": null, "reflectance_percent": {"450 nm": 45, "550 nm": 51, "633 nm": 50, "650 nm": 50}, "permittivity_at_633_nm": {"ε1": 3.7, "ε2": 19}, "interband_ε2": {"0.5 eV": 59, "0.75 eV": 46, "1 eV": 27, "1.25 eV": 26, "1.5 eV": 19, "2 eV": 19, "3 eV": 12, "5 eV": 7.1}, "colour_CIELAB": {"L*": 76, "a*": -1, "b*": 5, "C*": 6}, "sunlight_absorbed_by_an_opaque_piece_percent": 47, "daylight_through_a_10_nm_film_percent": 26, "width_of_hyperbolic_range_eV": 0.0, "absorption_of_a_small_sphere_in_water_um2_per_um3": {"400 to 700 nm": 16, "700 to 1350 nm": 6.1}, "mean_interband_ε2_from_800_to_2500_nm": 34}, "structure": {"cell": {"a": 9.529, "c": 2.963}, "sites": [["Mg", "4g", 0.1756, 0.6756, 0], ["Rh", "2c", 0, 0.5, 0.5], ["Rh", "8j", 0.0723, 0.2223, 0.5], ["Sn", "2a", 0, 0, 0], ["B", "4g", 0.378, 0.878, 0]], "relaxed_in": "r²SCAN", "starting_structure": "a calculated one from the Alexandria database"}, "ground_state": {"method": "r²SCAN", "program": "dft", "energy_above_hull_meV_per_atom": 0, "magnetic_order": "none"}, "notes_on_the_results": {"notes": ["The free electrons' plasma energy is 2.76 eV (2.5 across c and 3.3 along c). The plasmon is given for light polarised along c, where the crystal conducts best. That polarisation's ε₁ first rises through zero at 0.86 eV, but with an ε₂ of 29 that is too damped to count as a plasmon. The lowest zero that is sharp, or has little loss, is the plasmon at 16.91 eV.", "For light polarised along c, the ε₂ of the transitions between bands is already over 1 at 0.3 eV, the lowest energy that is looked at, so no onset is given. A clear window, in which it stays under 1 just above the plasmon, is looked for only where the plasmon lies under 5 eV.", "At 633 nm, by axis, ε is 5.7 + 21i across c and −0.32 + 16i along c.", "The absorption of a small sphere of it in water has no strong, clear peak between 0.5 and 5 eV, but rises to 48 μm² per μm³ by 5 eV. The sphere's plasmon needs ε₁ near −3.5 and a small ε₂.", "From 7.14 eV to 8 eV, the highest that is looked at, ε₁ is negative for one polarisation and positive for another, and that is the widest of several such stretches. But to count as hyperbolic it has to be larger in size than ε₂ in both, and no such range is 0.05 eV wide. Within that stretch it comes nearest at 7.32 eV, where ε is −0.45 + 6.4i across c and 1.4 + 6.2i along c."]}, "run_times": {"this_property": ["r²SCAN single point with independent-particle optics (20 atoms, 256 k-points, 260 bands, k·p interpolation between the k-points): 3.6 min on 4 vCPUs (AMD EPYC)."]}}